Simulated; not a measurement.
{"formula": "Ag2PbMnBr8", "space_group": "P2/m", "property": "magnetic ground state among collinear orders", "method": {"name": "r²SCAN+U+rVV10 (U = 1.7 eV on Mn)", "program": "dft", "known_error": "On oxides and halides with a U in our tests, it told rightly whether a magnet has a net moment or is an antiferromagnet in 158 of 184, missed measured ordered moments by 0.3 μB on average, and gave an order to 10 of 11 that really have none. Its competing phases and elements may have used any of our builds. Put on one zero, their energies agreed within 0.13 meV per atom in nine of ten, but about one magnetic run in fifty ended in another state."}, "notes": ["The moments are spins alone, and a site's is that within a sphere whose radius is about 0.4 of its atom's shortest bond.", "A label such as Br1 counts that element's sites, in the structure's order.", "The values with spin–orbit coupling rest on a further run, with no atom moved and the spins started along c. All the others leave it out.", "The polarisation is averaged over about 0.1 eV.", "Moments that are too large can reverse the polarisation's sign, as they do in iron."], "caution": "Some of these results are doubtful; see the notes after them.", "structure": {"cell": {"a": 6.767, "b": 7.913, "c": 7.03, "beta": 114.58}, "sites": [["Ag", "2i", 0, 0.2543, 0], ["Pb", "1c", 0, 0, 0.5], ["Mn", "1f", 0, 0.5, 0.5], ["Br", "2m", 0.2522, 0, 0.2335], ["Br", "2n", 0.2335, 0.5, 0.2589], ["Br", "4o", 0.2712, 0.2739, 0.7497]], "relaxed_in": "r²SCAN+U+rVV10 (U = 1.7 eV on Mn)", "starting_structure": "a calculated one from the Alexandria database"}, "values": {"magnetic_order": "ferromagnetic", "kind_of_order_is_decided_in_this_method": true, "net_moment_μB_per_formula_unit": 3.27, "magnetisation_T": 0.11, "site_moments_μB": {"Ag": -0.22, "Mn": 4.48, "Br1": -0.19, "Br2": -0.17, "Br3": -0.03}, "spin_polarisation_at_fermi_level_percent": 65, "with_spin_orbit": {"sizes_of_spin_moments_μB": {"Ag": 0.22, "Mn": 4.48, "Br": {"from": 0.02, "to": 0.17}}, "net_spin_moment_μB_per_formula_unit": 3.4}, "without_it_on_the_same_k_points": {"sizes_of_spin_moments_μB": {"Ag": 0.22, "Mn": 4.48, "Br": {"from": 0.03, "to": 0.18}}, "net_spin_moment_μB_per_formula_unit": 3.32}, "list_of_orders": [{"order": "parallel spins", "energy_meV_per_magnetic_atom": 0}, {"order": "spins opposed in all of the Mn–Mn pairs at 6.77 Å, all at 7.03 Å and none at 7.91 Å", "energy_meV_per_magnetic_atom": 17.8}, {"order": "spins opposed in all of the Mn–Mn pairs at 6.77 Å, all at 7.03 Å and all at 7.91 Å", "energy_meV_per_magnetic_atom": 24}, {"order": "spins opposed in half of the Mn–Mn pairs at 6.77 Å, all at 7.03 Å and none at 7.91 Å", "energy_meV_per_magnetic_atom": 27}]}, "ground_state": {"method": "r²SCAN+U+rVV10", "program": "dft", "energy_above_hull_meV_per_atom": 48}, "notes_on_the_results": {"notes": ["By their coarse meshes of k-points, the list's energies can be several meV off.", "The crystal's relaxation moved far from the starting structure.", "This is the lowest state found from 22 collinear starts. The list's distances and energies, per Mn, are from rougher runs with fewer k-points, on the structure relaxed from parallel spins. With the two compared states relaxed and with the full k-points, the best other state lies 14.4 meV per Mn higher. The list leaves out further states, from +28 up.", "The electrons with a U may settle in several states, and this is the lowest that a search found in this cell.", "It isn't a half-metal: the minority spin has a gap of 3.56 eV, but the Fermi level lies 0.16 eV below it.", "The crystal comes out as a metal with its U, which suits insulators: a U favours moments, and an order of charges or orbitals that would open a gap can be missed."]}}